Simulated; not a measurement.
{"formula": "LiAu2Zn2", "space_group": "C2/m", "property": "electric field gradients and quadrupole couplings", "method": {"name": "r²SCAN", "program": "dft", "known_error": "These runs use's own PAW data, which differ from the ground state's."}, "notes": ["The gradients are for atoms at rest. Vzz is the tensor's principal value of largest size. A coupling is the size of eQVzz/h, for the isotope's tabulated quadrupole moment Q (Stone, IAEA, INDC(NDS)-0833, 2021).", "Spin–orbit coupling is left out, which can move the gradients at and beside Au. In our tests it moved some heavy elements' by next to nothing, and Bi's in Bi₂Se₃ by over half."], "caution": "Some of these results are doubtful; see the notes after them.", "structure": {"cell": {"a": 8.743, "b": 3.922, "c": 6.136, "beta": 134.09}, "sites": [["Li", "2a", 0, 0, 0], ["Au", "4i", 0.2196, 0, 0.6407], ["Zn", "4i", 0.4111, 0, 0.2155]], "relaxed_in": "r²SCAN", "starting_structure": "a calculated one from the Alexandria database"}, "values": {"sites": {"Li": {"Vzz_1e21_V_per_m2": 0.12, "asymmetry": 0.02, "isotope": "7Li", "quadrupole_coupling_size_MHz": 0.118, "highest_NQR_line_MHz": 0.059}, "Au": {"Vzz_1e21_V_per_m2": -8.8, "asymmetry": 0.04, "Vzz_axis": "at 55° to its shortest bond (to Zn)", "isotope": "197Au", "quadrupole_coupling_size_MHz": 116, "highest_NQR_line_MHz": 58.2}, "Zn": {"Vzz_1e21_V_per_m2": 1.58, "asymmetry": 0.82, "isotope": "67Zn", "quadrupole_coupling_size_MHz": 4.66, "highest_NQR_line_MHz": 1.27}}}, "ground_state": {"method": "r²SCAN", "program": "dft", "energy_above_hull_meV_per_atom": 4, "magnetic_order": "none"}, "notes_on_the_results": {"notes": ["By Löwdin's projections in the DFT code, Au's d orbitals hold 9.79 electrons, and dxy + dx²−y² − (dxz + dyz)/2 − dz² is +0.02, with z along the axis of Vzz. These counts move charge from anions to cations, so they compare only between sites with like neighbours, and to about 0.03 electron. A positive imbalance makes Vzz more positive, but uneven p orbitals, which aren't counted, often outweigh it.", "The gradient at Au is less sure than the known error says. Those of linear gold(I) were 11 to 38% too small, and those of square-planar gold(III) up to 1.9 mm/s off, most of all where the measured one is near zero.", "At Li and Zn, a coarser mesh of k-points may change the gradient by up to a quarter, or by 0.04 × 10²¹ V/m² where it is small.", "Where the asymmetry is near 1, Vzz's sign and axis say little."]}, "run_times": {"this_property": ["r²SCAN single point with electric field gradients (5 atoms, 5,324 k-points): 1.7 min on 4 vCPUs (Intel Xeon).", "r²SCAN single point with electric field gradients on a coarser k-mesh as a check (5 atoms, 2,592 k-points): 55 s on 4 vCPUs (Intel Xeon).", "r²SCAN single point (5 atoms, 1,215 k-points): 53 s on 4 vCPUs (Intel Xeon).", "Together these used 14 vCPU-minutes."]}}